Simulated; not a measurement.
{"formula": "Sc2TiN3", "space_group": "I4/mmm", "property": "plasma frequency and Fermi velocity", "method": {"name": "r²SCAN", "program": "The DFT code and BoltzTraP2 26.3.1", "known_error": "In our tests on 28 metals, its plasma frequencies missed the measured ones by 13% in the median and were mostly too high, most of all in the magnets Fe and FeSn, at 1.7 and 2.6 times the measured."}, "notes": ["BoltzTraP2 interpolated the bands from 264 irreducible k-points. The sums over the Fermi surface are at 300 K, without spin–orbit coupling. The plasma frequency is Drude's, unscreened. All electrons are taken to have one mean free path λ, which isn't calculated. Correlations that make electrons heavier are left out."], "values": {"plasma_frequency_eV": 4.87, "rms_fermi_velocity_1e5_m_per_s": 6.56, "resistivity_times_mean_free_path_1e-16_ohm_m2": 14.0, "lowest_plasma_frequency_eV": 4.82, "highest_plasma_frequency_eV": 4.89, "resistivity_times_mean_free_path_along_best_axis_1e-16_ohm_m2": 13.6, "resistivity_times_mean_free_path_along_worst_axis_1e-16_ohm_m2": 14.9}, "structure": {"cell": {"a": 3.117, "c": 13.164}, "sites": [["Sc", "4e", 0, 0, 0.3351], ["Ti", "2a", 0, 0, 0], ["N", "2b", 0, 0, 0.5], ["N", "4e", 0, 0, 0.1613]], "relaxed_in": "r²SCAN", "starting_structure": "a calculated one from the Alexandria database"}, "ground_state": {"method": "r²SCAN", "program": "dft", "energy_above_hull_meV_per_atom": 22, "magnetic_order": "none"}, "notes_on_the_results": {"notes": ["The plasma frequency is 4.89 eV in the ab plane and 4.82 along c, with a root mean square of 4.87.", "The resistivity times λ is 13.6 × 10⁻¹⁶ Ω m² in the ab plane and 14.9 along c, with a harmonic mean of 14.0."]}, "run_times": {"this_property": ["r²SCAN single point with band energies, 3 runs (6 atoms, 675 k-points): from 5 s (bands at 108 k-points) to 14 s (bands at 320 k-points) on 4 vCPUs (AMD EPYC), summing to 27 s.", "BoltzTraP2, band interpolation and Boltzmann transport, 2 runs (6 atoms, 2 bands): 5 s (108 irreducible k-points) and 6 s (264 irreducible k-points) on 4 vCPUs (AMD EPYC).", "Together these used 2.5 vCPU-minutes."]}}